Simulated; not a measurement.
{"formula": "YRe4B4", "space_group": "P4_2/nmc", "property": "relaxed structure and formation energy", "method": {"name": "r²SCAN", "program": "our DFT code", "known_error": "On alloys and other crystals with few anions or none in our tests, it missed measured formation enthalpies by 0.05 eV per atom and volumes by 1.5% on average. Its competing phases and elements may have used any of our builds. Put on one zero, their energies agreed within 0.13 meV per atom in nine of ten, but about one magnetic run in fifty ended in another state."}, "notes": ["A learned potential took the relaxation's first steps, and DFT finished it. No distortion of lower symmetry was looked for, except any that an order of spins or orbitals brings, so the crystal may be unstable against one.", "The values with spin–orbit coupling rest on a further run, with no atom moved. All the others leave it out. In our tests on six compounds, our DFT code and VASP differed by 0.01 eV per atom on average in the coupling's effect on the formation energy.", "The hull is built from a list of measured and predicted phases of these elements, in the same method. Most of those were relaxed by a learned potential and then loosely by DFT, which in a few left the potential's cell as it was.", "In our tests the cohesive energies of 22 transition metals missed by 0.4 eV per atom on average, and a compound carries its elements' errors in proportion.", "The states at the Fermi level are averaged over about 0.1 eV.", "The formation energy is relative to hcp Y (ferromagnetic in r²SCAN, unlike the real metal; the moments lower that metal by about 40 meV per Y atom), hcp Re and α-rhombohedral B.", "Our list of phases has no other structure of this formula, so none was compared."], "structure": {"origin_choice": 2, "cell": {"a": 5.327, "c": 7.694}, "sites": [["Y", "2a", 0.75, 0.25, 0.75], ["Re", "8g", 0.25, 0.5002, 0.61], ["B", "8g", 0.25, 0.0798, 0.8917]], "relaxed_in": "r²SCAN", "before_relaxation": {"source": "a calculated one from the Materials Project", "space_group": "P4_2/nmc", "origin_choice": 2, "cell": {"a": 5.364, "c": 7.718}, "sites": [["Y", "2a", 0.75, 0.25, 0.75], ["Re", "8g", 0.25, 0.5004, 0.61], ["B", "8g", 0.25, 0.0812, 0.892]]}}, "values": {"formation_energy_eV_per_atom": -0.216, "energy_above_hull_meV_per_atom": 238, "cohesive_energy_eV_per_atom": 6.78, "band_gap_eV": 0.0, "states_at_fermi_level_per_eV_per_atom": 0.62, "unenhanced_sommerfeld_coefficient_mJ_per_K2_per_mol_of_atoms": 1.46, "density_g_per_cm3": 13.34, "volume_Å3_per_atom": 12.13, "magnetic_order": "none", "formation_energy_with_spin_orbit_eV_per_atom": -0.2, "band_gap_with_spin_orbit_eV": 0.0, "states_at_fermi_level_with_spin_orbit_per_eV_per_atom": 0.61, "dimensions_of_bonding": 3, "is_polar": false, "nearest_neighbours_Å": {"B–B": 1.81, "Re–B": 2.2, "Y–B": 3.02}, "neighbours": {"Y": "12 B (8 at 3.02 and 4 at 3.27 Å) and 12 Re (4 at 3.07 and 8 at 3.17 Å)", "Re": "5 B (2 at 2.20, 1 at 2.21 and 2 at 2.33 Å), 6 Re at 2.66 to 3.16 Å and 3 Y (1 at 3.07 and 2 at 3.17 Å) [1 more B at 3.12 Å]", "B": "1 B at 1.81 Å, 5 Re (2 at 2.20, 1 at 2.21 and 2 at 2.33 Å) and 3 Y (2 at 3.02 and 1 at 3.27 Å)"}, "lowest_mixture_of_other_formulas": [{"formula": "Y2Re3B6", "space_group": "C2/c", "share_of_atoms": 0.524, "formation_energy_eV_per_atom": -0.586, "structure_is_by_analogy": true}, {"formula": "Re3B", "space_group": "Cmcm", "share_of_atoms": 0.381, "formation_energy_eV_per_atom": -0.226, "structure_is_from": "the Materials Project"}, {"formula": "YReB4", "space_group": "Pbam", "share_of_atoms": 0.095, "formation_energy_eV_per_atom": -0.639, "structure_is_from": "the Materials Project"}], "energy_above_that_mixture_meV_per_atom": 238}, "notes_on_the_results": {"notes": ["The relaxed crystal is itself among the listed phases, one from the Materials Project, and the Materials Project or the COD lists a sample in its space group.", "No lower state came from starting with parallel or opposed spins."]}, "run_times": {"relaxation_and_ground_state": ["Our DFT code, r²SCAN single point, 8 runs (18 atoms): from 9 s (150 k-points, light settings) to 27 s (150 k-points, spin-polarised, light settings) on 4 vCPUs (AMD EPYC), summing to 2.5 min.", "Our DFT code, r²SCAN single point, 3 runs (18 atoms, 150 k-points, spin-polarised, light settings): 11 to 15 s each on 16 vCPUs (AMD EPYC), summing to 39 s.", "Our DFT code, r²SCAN relaxation, 2 runs (18 atoms): 9 s (392 k-points, 3 steps) and 11 s (245 k-points, 5 steps) on 16 vCPUs (AMD EPYC).", "Our DFT code, r²SCAN single point with band energies (18 atoms, 216 k-points, bands at 123 k-points): 12 s on 16 vCPUs (AMD EPYC).", "Our DFT code, r²SCAN single point with density of states (18 atoms, 108 k-points, 864-point k-mesh for the density of states): 10 s on 16 vCPUs (AMD EPYC).", "Our DFT code, r²SCAN+SOC single point with density of states (18 atoms, 108 k-points, 864-point k-mesh for the density of states): 28 s on 16 vCPUs (AMD EPYC).", "Together these used 39 vCPU-minutes."]}}